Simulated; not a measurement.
{"formula": "Ta5Mo4Fe", "space_group": "P4/mmm", "property": "electric field gradients and quadrupole couplings", "method": {"name": "r²SCAN", "program": "dft", "known_error": "In our tests on 74 crystals, none a known magnet or with a U, 83 quadrupole couplings lay typically 10% from the measured ones, but small ones can be far off, and in four salts with nearly degenerate d orbitals Fe's Mössbauer splittings were mostly 1.6 to 3 times too large."}, "notes": ["Spin–orbit coupling is left out, which can move the gradients at and beside Ta. In our tests it moved some heavy elements' by next to nothing, and Bi's in Bi₂Se₃ by over half.", "The gradients are those of the magnetic state, whose order, uneven filling of the orbitals or slight distortion can give a site a gradient or an asymmetry that the structure's symmetry forbids. An NQR line leaves out the hyperfine field of that order, which would split it.", "The remaining notes are on the crystal's structure and ground state.", "r²SCAN puts the magnetic metals Cr, Fe and Co too low in energy beside many of their compounds, so one that has been made can seem unstable, most of all where that element is among its competing phases.", "r²SCAN can give a metal moments that are too large, or that the real one lacks, and can choose the wrong order."], "caution": "Some of these results are doubtful; see the notes after them.", "structure": {"cell": {"a": 3.199, "c": 15.869}, "sites": [["Ta", "1a", 0, 0, 0], ["Ta", "2g", 0, 0, 0.2039], ["Ta", "2g", 0, 0, 0.4051], ["Mo", "2h", 0.5, 0.5, 0.1016], ["Mo", "2h", 0.5, 0.5, 0.3057], ["Fe", "1d", 0.5, 0.5, 0.5]], "relaxed_in": "r²SCAN", "starting_structure": "a calculated one from the Alexandria database"}, "values": {"sites": null}, "ground_state": {"method": "r²SCAN", "program": "dft", "energy_above_hull_meV_per_atom": 19, "magnetic_order": "antiferromagnetic", "kind_of_order_is_decided_in_this_method": false}, "notes_on_the_results": {"notes": ["The gradients are for atoms at rest. Vzz is the tensor's principal value of largest size, in 10²¹ V/m², and η its asymmetry. C_Q is the size of eQVzz/h, for ⁹⁵Mo, which has spin 5/2 and Q = −22 mb (Stone, IAEA, INDC(NDS)-0833, 2021). A site's number counts its element's sites in the structure's order. None is given as a value, since a gradient at Mo didn't settle.", "The gradient at Mo1 didn't settle, since its Vzz of about +0.21 changes by 0.19 on a coarser mesh of k-points.", "At Mo2, Vzz = +2.13 along c (towards a neighbouring Fe) and η = 0, so ⁹⁵Mo has C_Q = 1.13 MHz and its highest NQR line at 0.339 MHz.", "By Löwdin's projections, Mo2's d orbitals hold 5.43 electrons, and dxy + dx²−y² − (dxz + dyz)/2 − dz² is 0.00, with z along the axis of Vzz. These counts move charge from anions to cations, so they compare only between sites with like neighbours, and to about 0.03 electron. A positive imbalance makes Vzz more positive, but uneven p orbitals, which aren't counted, often outweigh it.", "Vzz at other sites: Ta1 +1.26, Ta2 −0.63, Ta3 +4.91, Fe −2.60. Vzz at Ta1 and Ta2 is unsure, since it changes much with the k-points.", "At another element's site that isn't called unsure, a coarser mesh of k-points may change the gradient by up to a quarter, or by 0.04 × 10²¹ V/m² where it is small.", "The remaining notes are on the crystal's structure and ground state.", "The magnetic order is undecided, since the lowest states are too close to rank with confidence."]}, "run_times": {"this_property": ["r²SCAN single point with electric field gradients, 2 runs (20 atoms, spin-polarised): 45 s (256 k-points) and 89 s (578 k-points) on 16 vCPUs (AMD EPYC).", "r²SCAN single point (20 atoms, 256 k-points, spin-polarised): 49 s on 16 vCPUs (AMD EPYC).", "Together these used 49 vCPU-minutes."]}}